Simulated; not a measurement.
{"film": "amorphous In–Ga–Zn oxide (In:Ga:Zn = 1:3:6)", "defect": "one added H", "method": "Plane-wave PAW DFT in VASP 6.6.1, with the potentials In_d, Ga_d_GW, Zn, O and H, at 450 eV, in a periodic amorphous cell of about 72 metal atoms, made self-consistent at the one k-point (¼, ¼, ¼). Each run begins with a rough one in PBEsol, which in a charged cell gives a BRMIX warning, as it starts from neutral atoms. Every run is a single point at a structure that r²SCAN relaxed in our DFT code, in a cell that a learned potential had quenched. A defect's structure is a minimum from a search about one site. It needn't be the lowest there, nor its charge the stable one. The cell has one defect for about 100 O, and a uniform background cancels any charge. Its O are matched to the perfect film's by the least movement, which also names any vacant site, and a distance from the defect is from the nearest of that site and its H. r²SCAN and LAK are meta-GGAs, and HSE06 is a screened hybrid. A shift is a core electron's binding energy, as XPS sees it, less its element's mean in the perfect cell. An initial-state shift has no hole, and is that of the depth of r²SCAN's 1s level, for the metals too. A shift with the hole comes from the cost in total energy of taking an electron from one atom's O 1s, In 3d, Ga 2p or Zn 2p shell and out of the cell, while the valence electrons relax, without spin, and the atoms and the other core electrons are held. That cost less the 1s level's depth is set against its mean over eight O, or two atoms of that metal, drawn at random from the perfect cell, and the difference is added to the initial-state shift. A defect's cell is aligned with the perfect one on the levels of the half of the atoms that lie furthest from the defect. The atoms described are any hydroxyl's O, the nearest metal to any H on metal and, where electrons are trapped, the nearby metal or pair of metals whose spheres gain most s electrons in r²SCAN. Beside an H, those must also match the metals that hold the electrons in our DFT code. If that leaves no O or no metal, the most changed one is added, which is that within 4 Å whose 1s level the defect moves most, up or down. In, Ga and Zn count as bonded to O within 2.65, 2.35 and 2.5 Å, and to H within 2.45, 2.2 and 2.25, and H to O within 1.3.", "film's_making": "The film is modelled by 8 cubic, periodic and stoichiometric cells of 154 atoms, with no surface and no hydrogen of their own. A learned potential cooled each from a melt, at 10 K/ps from 1,900 to 700 K, at no pressure. r²SCAN relaxed the cells to zero pressure, though a cube keeps a shear stress of about 1 GPa, and aged them: it put a vacancy (neutral, and +2) or a proton at each O, or a hydride beside each metal atom, relaxed, undid that and relaxed again, and kept any form that was over 0.04 eV lower with no O–O or metal–metal bond. A wider search can still find lower ones. A sputtered or ALD film isn't made so, and its structure may differ.", "known_errors": "An initial-state shift can have the wrong sign beside a defect: in our first 450 or so defects, r²SCAN's hole added 0.4 to 1.0 eV at a hydroxyl, and took 0.3 to 1.0 eV from a metal with trapped electrons, 0.2 ± 0.1 from a hydride's metal and 0.1 ± 0.2 from an O beside a vacancy. Beside a charged defect that was alone, with no free carriers, the shifts would be roughly 0.2 eV higher for each positive charge and lower for each negative one, which can be 100% of them, and that isn't added. The few drawn atoms leave the zero of the shifts with a hole unsure by about 0.04 eV, or 8% of a shift of 0.5 eV. In five defects' cells, a cutoff of 600 eV or four k-points moved r²SCAN's shifts by at most 0.01 eV, or 2% of their mean size. Between gases, such shifts were within about 5% of those of PySCF with all electrons, though each metal had only two or three gases. No larger cell was tried, and no second code has repeated a film.", "lab_check": "Against hydroxyls' measured O 1s shifts in eight crystalline hydroxides and oxyhydroxides, r²SCAN's were 14% (0.16 eV) off on average, mostly too small, which passes our bar of 25%. LAK's and HSE06's were 12% off. In amorphous InGaZnO₄, ZnGa₂O₄ and ZnAl₂O₄, seven separations of O 1s from a metal's line, less the same in that metal's own oxide, were 92% (0.23 eV) off in r²SCAN, which misses that bar, though the sources themselves scatter by 0.1 to 0.3 eV. The shifts of metal–metal bonds in GaSe and InSe had the right sign and were 33% too small, but are too few for a test. No shift at a vacancy or a hydride was checked.", "series": "XPS shifts: added H atoms in amorphous In–Ga–Zn oxide (In:Ga:Zn = 1:3:6)", "cell": {"name": "cell 6, site 96", "atoms_with_no_defect": "In7 Ga21 Zn42 O84", "side_Å": 12.43, "film's_density_g/cm³": 5.44}, "charge": "−1", "hydrogen_is": "a hydroxyl", "atoms_within_4_Å_of_the_defect_or_described_below,_by_their_numbers_in_this_cell,_xyz_in_Å": "H 154: 0.00 0.00 0.00; O 102: 0.86 0.14 0.44; O 79: -1.59 -0.33 -0.72; Zn 48: 2.30 -0.16 -0.94; O 77: 0.08 -2.32 1.09; Zn 55: -0.65 -0.76 -2.43; In 0: -1.91 -1.56 1.20; In 4: 1.36 2.32 0.60; O 110: 1.22 0.10 -2.56; In 1: -1.17 2.86 -0.57; In 6: 0.03 0.65 3.12; Ga 18: -3.28 0.40 -0.60; Zn 31: 0.39 -3.34 -0.50; Ga 14: 1.53 -2.16 2.15; O 101: 1.90 1.50 2.53; O 127: -1.62 -0.66 3.05; O 133: -0.57 -2.75 -2.14; O 120: 3.31 1.29 0.04; O 96: -1.40 2.16 2.56; Zn 66: 0.93 2.03 -2.89; O 104: -3.56 -0.10 1.18; O 91: -0.93 2.47 -2.67; O 92: 3.10 -1.42 1.69; O 107: -3.20 2.26 -0.31", "about_this_form": ["Its H is bonded as at charge +1, and metals nearby trap the two further electrons. Except in Ga-rich films with no In, such forms nearly always lie over their site's form at +1 in HSE06, even with the Fermi level at the conduction edge."], "atoms": [{"line": "O 1s of atom 102", "is": "a hydroxyl's O", "neighbours_(and_how_many_O_each_metal_has)": "Zn at 2.01 Å (4 O), In at 2.24 Å (4 O); H at 0.980 Å", "from_the_defect_Å": 0.98, "in_the_perfect_film": "In at 2.08 Å (6 O), Zn at 2.09 Å (5 O), Zn at 2.09 Å (4 O), In at 2.14 Å (6 O)", "moved_from_there_Å": 1.97, "initial-state_shift_in_r²SCAN_eV": -0.04, "of_which_the_change_from_the_perfect_film_eV": 0.49, "shift_with_the_hole_eV": {"r²SCAN": 0.24, "LAK": 0.38, "HSE06": 0.23}}, {"line": "In 3d of atom 4", "is": "a metal with a share of the trapped electrons", "neighbours": "O at 2.16, 2.19, 2.24 and 2.27 Å; nearest metal In at 2.84 Å", "from_the_defect_Å": 2.75, "in_the_perfect_film": "O at 2.08, 2.16, 2.19, 2.20, 2.28 and 2.41 Å; nearest metal In at 2.96 Å", "moved_from_there_Å": 0.72, "s_electrons_gained_in_r²SCAN": 0.14, "initial-state_shift_in_r²SCAN_eV": 0.36, "of_which_the_change_from_the_perfect_film_eV": 0.35, "shift_with_the_hole_eV": {"r²SCAN": -0.13, "LAK": -0.14, "HSE06": -0.15}}, {"line": "In 3d of atom 1", "is": "a metal with a share of the trapped electrons", "neighbours": "O at 2.06, 2.13 and 2.15 Å; nearest metal In at 2.84 Å", "from_the_defect_Å": 3.14, "in_the_perfect_film": "O at 2.11, 2.12, 2.14, 2.24, 2.29 and 2.37 Å; nearest metal In at 2.96 Å", "moved_from_there_Å": 0.74, "s_electrons_gained_in_r²SCAN": 0.14, "initial-state_shift_in_r²SCAN_eV": 0.31, "of_which_the_change_from_the_perfect_film_eV": 0.58, "shift_with_the_hole_eV": {"r²SCAN": -0.14, "LAK": -0.18, "HSE06": -0.14}}], "other_atoms_within_4_Å": {"columns": "the atom (and its neighbours), its distance from the defect in Å, its initial-state shift in r²SCAN, and the change in that from the perfect film, in eV", "rows": ["O 79 (InGaZn, was In2GaZn) 1.78 -0.03 0.01", "Zn 48 (4 O) 2.49 0.18 -0.16", "O 77 (InGaZn) 2.56 -0.20 -0.45", "Zn 55 (4 O) 2.62 -0.16 0.16", "In 0 (6 O, was 5 O) 2.75 0.00 0.07", "O 110 (Zn4) 2.83 0.27 0.56", "In 6 (5 O) 3.18 0.25 -0.03", "Ga 18 (4 O, was 5 O) 3.36 -0.01 0.12", "Zn 31 (4 O) 3.40 -0.19 0.07", "Ga 14 (4 O) 3.41 0.28 -0.07", "O 101 (In2Zn2) 3.50 0.38 -0.05", "O 127 (In2Zn2) 3.51 -0.27 -0.01", "O 133 (Zn4) 3.53 0.09 0.09", "O 120 (InGaZn2, was GaZn2) 3.56 -0.04 0.34", "O 96 (In2Zn, was In3Zn) 3.63 -0.30 0.03", "Zn 66 (4 O, was 5 O) 3.65 0.19 0.64", "O 104 (InGaZn2) 3.75 0.13 0.09", "O 91 (InGaZn) 3.75 0.07 0.45", "O 92 (GaZn2) 3.80 0.08 0.10", "O 107 (InGaZn2) 3.93 0.39 0.23"]}, "initial-state_shifts_in_r²SCAN_of_the_cell's_83_O_other_than_a_hydroxyl's": {"mean_change_from_the_perfect_film_of_the_12_within_4_Å_eV": 0.12, "greatest_eV": {"here": 1.05, "at_the_same_sites_in_the_perfect_film": 1.05}, "number_over_+0.8_eV": {"here": 1, "at_the_same_sites_in_the_perfect_film": 3}}, "rough_addition_to_the_shifts_beside_the_defect_if_it_were_alone,_with_no_background_or_free_carriers,_as_a_point_charge_in_the_film's_calculated_static_permittivity_eV": -0.23, "mean_seconds_for_one_hole_on_16_vCPUs,_with_the_last_two_starting_from_r²SCAN's_orbitals": {"the start in PBEsol": 243, "r²SCAN": 352, "LAK": 471, "HSE06": 2638}, "run_times": ["r²SCAN ground state, with core levels and field gradients, in VASP, 2 runs (154 to 155 atoms): 434 to 560 s each on 16 vCPUs (AMD EPYC, Intel Xeon).", "single points with a core hole in r²SCAN, then LAK, then HSE06, in VASP, 3 runs (155 atoms): 2,324 to 4,661 s each on 16 vCPUs (AMD EPYC, Intel Xeon).", "LAK ground state, with core levels and field gradients, in VASP (155 atoms): 445 s on 16 vCPUs (AMD EPYC).", "HSE06 ground state, with core levels and field gradients, in VASP (155 atoms): 2,552 s on 16 vCPUs (AMD EPYC)."]}